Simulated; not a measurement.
{"step": "MoOF* → MoF* + O*", "face": "Mo(321)", "about": "Part of a network of reactions for the thermal atomic layer deposition of Mo on itself. The slab was cut from the crystal at rev-vdW-DF2's lattice (a = 3.149 Å), and is 8.2 Å thick, with its lowest 45% of atoms held. It has narrow (110) terraces, between close-packed steps. In rev-vdW-DF2's tests of this slab with Cl, CO and an adatom, a finer k-mesh than the energies' moved an energy of adsorption by up to 0.02 eV (0.9%), a wider cell (where the site was the same) by 0.010 eV (0.5%), and more held layers by 0.007 eV (0.4%), where the percentages are of those energies' mean size.", "method": "Plane-wave PAW DFT in our DFT code. rev-vdW-DF2 made the structures and vibrations, from starts that learned potentials proposed, and r²SCAN+rVV10, optB88-vdW and RPBE are single points on those structures. optB88-vdW is close kin to rev-vdW-DF2, so their agreement shows little, and RPBE has no dispersion, so it binds large fragments too weakly. A star marks what is adsorbed. Each fragment is alone in its cell on a clean face, where a film that grows is crowded and rough. Energies are electronic, with no zero-point energy unless they say so. The slab is Mo66, with its lowest 30 atoms held, in a cell of 1.11 nm² by 25 Å, with a dipole correction. Its k-mesh is 2×2 shifted for structures and 3×3 for energies, which are extrapolated from a Gaussian smearing of 0.2 eV. Each energy had a search for lower electronic states. rev-vdW-DF2's also tested for a magnet, and the other methods have spin only where it found one. Wavenumbers are with the slab held still, so by the reduced mass the stretch of a bond to one of its atoms is too low, by up to about half where that atom is much the lighter. Reactants and products are each at their lowest found, and apart, from runs that aren't among those timed here. Atoms count as bonded within 1.22 times the sum of their covalent radii plus 0.1 Å, and hollows of different stacking aren't told apart.", "search": "The learned potential PET-MAD began 18 scans and 40 guesses with the bonds half made, and refined the lowest, which it also tried at 24 other places. Another learned potential climbed from 32 copies of the lowest tops. DFT tried 2 of the lowest paths, and a lower one may exist. Moves between sites and conformers are taken to be faster than the step. One calculator jumped between all these structures, which is the likely cause of any warning on its trajectory's energy.", "known_errors": ["Against 15 barriers of small molecules on Ru, Rh, Ir and NiAl, derived from measurements (three are those of functionals that match molecular beams, one of them RPBE), the mean absolute error was 0.41 eV (46% of the mean size) in rev-vdW-DF2, 0.50 (55%) in r²SCAN+rVV10, 0.35 (39%) in optB88-vdW and 0.16 (18%) in RPBE. On average rev-vdW-DF2 put the 7 from the gas 0.56 eV (77%) too low, the 5 splittings on the surface 0.29 eV (31%) too low and the 3 recombinations 0.28 eV (22%) too high. In rev-vdW-DF2, 29 differences between them of over 0.2 eV (0.87 on average) were 58% off, and 86% had the right sign. So rev-vdW-DF2 missed our pass mark (0.2 eV and 25%, with differences under 50% off and 85% right in sign). RPBE met it. Trends between faces are barely tested. No measured case had a halogen, a precursor or a large ligand, or was on Mo or a silicide.", "In all 26 whole reactions that were checked against tabulated enthalpies (of metal halides, carbonyls and RuO₄), all four methods put the way from the gaseous precursor to the film too far uphill, by a mean 1.6 to 1.9 eV a molecule (47% to 57% of the mean size). Their spread doesn't show this error, and how it's shared among the steps is unknown.", "A random 162 steps were searched again on PET-MAD alone, about three times as hard and from another seed. In rev-vdW-DF2 its top was over 0.1 eV lower (about 14% of a typical barrier) in 24, and that much higher in 11. Only 10 of the lower ones were converged saddles that lead to the products, and those were at most 0.5 eV lower.", "As a test of the program alone, VASP made r²SCAN+rVV10 single points on the same structures for 1099 steps of smaller fragments without spin. Its barriers differed from our DFT code's by a mean 0.004 eV (0.6% of their mean size), and by at most 0.03."], "outcome": "The top is a saddle that was converged on DFT's forces, with a negative curvature along its mode. DFT relaxations from its two sides gave the structures before and after it. Those could stop at 0.05 eV/Å, so either may be a shelf and no true minimum.", "top_above_the_reactants_eV": {"rev-vdW-DF2": 0.57, "r²SCAN+rVV10": 0.64, "optB88-vdW": 0.57, "RPBE": 0.36, "range": "0.28 eV, 52% of their mean size (0.07 eV without RPBE)"}, "reaction_energy_eV": {"rev-vdW-DF2": -0.1, "r²SCAN+rVV10": -0.07, "optB88-vdW": -0.09, "RPBE": -0.25, "range": "0.18 eV, 141% of their mean size (0.03 eV without RPBE)", "signs": "agree"}, "rates": {"about": "By transition-state theory, at kT/h over the highest in free energy of the top and the two sides, with no tunnelling, diffusion or count of equivalent paths. Where two fragments meet, a constant is per site, and is to be multiplied by both coverages. The adsorbate's atoms vibrate harmonically on a rigid slab, with imaginary modes and those under 50 cm⁻¹ raised to that, which understates the entropy of what is loosely bound.", "°C": [200, 300, 400], "forward": {"rev-vdW-DF2_zero_point_change_to_the_top_eV": -0.03, "rev-vdW-DF2_prefactor_over_the_top_at_300_°C_per_s": "2.6e+13", "log10_rate_constant_per_s": {"rev-vdW-DF2": [7.6, 8.6, 9.4], "r²SCAN+rVV10": [6.8, 8.0, 8.9], "optB88-vdW": [7.6, 8.7, 9.4], "RPBE": [9.8, 10.5, 11.0], "range": [3.0, 2.5, 2.1], "range_without_RPBE": [0.8, 0.7, 0.5]}}, "backward": {"rev-vdW-DF2_zero_point_change_to_the_top_eV": -0.02, "rev-vdW-DF2_prefactor_over_the_top_at_300_°C_per_s": "5.4e+12", "log10_rate_constant_per_s": {"rev-vdW-DF2": [5.7, 7.0, 7.9], "r²SCAN+rVV10": [5.3, 6.7, 7.6], "optB88-vdW": [5.9, 7.1, 8.0], "RPBE": [6.3, 7.5, 8.3], "range": [1.0, 0.8, 0.7], "range_without_RPBE": [0.6, 0.4, 0.4]}}}, "in_rev-vdW-DF2": {"apart": {"MoOF*": "Mo to 6 Mo; F to 1 Mo; O to 2 Mo", "MoF*": "Mo to 6 Mo", "O*": "O to 3 Mo"}, "along_the_path": {"before": {"eV_against_the_top_on_the_structures_mesh": -0.23, "parting_Mo1–O3_Å": 2.05, "bonded": "Mo to 6 Mo; O to 3 Mo"}, "top": {"eV_against_the_top_on_the_structures_mesh": 0.0, "parting_Mo1–O3_Å": 2.39, "bonded": "Mo to 6 Mo; O to 2 Mo"}, "after": {"eV_against_the_top_on_the_structures_mesh": -0.6, "parting_Mo1–O3_Å": 3.65, "bonded": "Mo to 6 Mo; O to 2 Mo"}}, "at_the_top": {"bonds_to_the_slab_Å": {"Mo1–Mo(s)": [2.52, 2.58, 2.64, 2.88, 3.22, 3.38], "O3–Mo(s)": [1.99, 2.01]}, "own_bonds_Å": {"Mo1–F2": 1.89, "Mo1–O3": 2.39}, "bader_charge_e": -0.97, "bader_charges_e": {"Mo1": 0.71, "F2": -0.64, "O3": -1.05}, "work_function_eV": {"clean": 4.45, "with_it": 5.05}, "d_band_centre_of_the_bonded_atoms_when_clean_eV": -0.19, "largest_move_of_a_slab_atom_Å": 0.18, "wavenumbers_cm-1": "129i 45 85 139 149 167 311 524 599", "structure_Å": "Mo1 0.00 0.00 0.86; F2 0.11 0.64 2.64; O3 0.28 -2.32 1.33; Mo(s) -1.17 0.59 -1.44; Mo(s) 0.90 -1.31 -1.55; Mo(s) 1.77 1.08 -0.68; Mo(s) -0.18 3.00 -0.69; Mo(s) -3.11 -0.21 0.05; Mo(s) -1.23 -2.06 0.07; Mo(s) 0.87 -3.81 0.11"}}, "run_times": ["a search for a fragment's poses with the learned potential PET-MAD (69 atoms): 154 s on 16 vCPUs (AMD EPYC).", "a search for a step's saddles with the learned potential PET-MAD (69 atoms): 786 s on 16 vCPUs (Intel Xeon).", "rev-vdW-DF2 search for a saddle and its ends in our DFT code, with the learned potential PET-MAD choosing the steps (69 atoms): 610 s on 16 vCPUs (AMD EPYC).", "rev-vdW-DF2 relaxation of a slab in our DFT code (66 atoms): 29 s on 16 vCPUs (AMD EPYC).", "rev-vdW-DF2 single point on a slab in our DFT code, with a search for lower electronic states, 3 runs (66 to 69 atoms): 16 to 347 s each on 16 vCPUs (AMD EPYC).", "r²SCAN+rVV10 single point on a slab in our DFT code, with a search for lower electronic states, 2 runs (66 to 69 atoms): 117 to 245 s each on 16 vCPUs (AMD EPYC, Intel Xeon).", "optB88-vdW single point on a slab in our DFT code, with a search for lower electronic states, 2 runs (66 to 69 atoms): 36 to 54 s each on 16 vCPUs (AMD EPYC).", "RPBE single point on a slab in our DFT code, with a search for lower electronic states, 2 runs (66 to 69 atoms): 34 to 66 s each on 16 vCPUs (AMD EPYC).", "searches for saddles and their ends with a learned potential, and not DFT (69 atoms): 17 s on one shared H100.", "rev-vdW-DF2 force constants of an adsorbate by finite differences in our DFT code (69 atoms): 406 s on 16 vCPUs (Intel Xeon)."]}